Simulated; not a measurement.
{"formula": "Cr2TiSe6", "space_group": "C2/m", "property": "magnetocrystalline anisotropy and orbital moments", "method": {"name": "r²SCAN with spin–orbit coupling, in the projected form, by second variation, summed by tetrahedra", "program": "dft", "known_error": "On 20 ferromagnetic metals in our tests, given their measured structures and orders, it had the measured easy direction for 16 and the anisotropy constant within a factor of two for 10, but another order can reverse its sign. r²SCAN has no unique form for spins that can tilt. On 60 random magnets with small cells, in the DFT code but with smearing, older PAW data and coarser k-meshes, the spin–orbit part in its multicollinear form, which we trust less, differed from the projected form's by a median of 21%, and had the other sign for 6. In the projected form, second variation came within 10% of self-consistent runs for 56 of the 58 of those that had both."}, "notes": ["The anisotropy is for 0 K, and includes the dipolar energy. We haven't tested the orbital moments against measurements.", "An element's sites are numbered as they come in the structure.", "The remaining notes are on the crystal's structure and ground state.", "Without a U, r²SCAN+rVV10 can turn an insulating sulfide or selenide with moments into a metal, as r²SCAN did GaV₄S₈ in our tests, though most such metals had no gap in HSE06 either.", "r²SCAN+rVV10 can give a metal moments that are too large, or that the real one lacks, and can choose the wrong order."], "caution": "Some of these results are doubtful; see the notes after them.", "structure": {"cell": {"a": 15.9, "b": 3.495, "c": 7.269, "beta": 107.3}, "sites": [["Cr", "4i", 0.3361, 0, 0.678], ["Ti", "2a", 0, 0, 0], ["Se", "4i", 0.1666, 0, 0.0806], ["Se", "4i", 0.1725, 0, 0.5742], ["Se", "4i", 0.4999, 0, 0.7471]], "relaxed_in": "r²SCAN+rVV10", "starting_structure": "a calculated one from the Alexandria database"}, "values": {"anisotropy_constant_MJ_per_m3": 0.071, "anisotropy_energy_meV_per_magnetic_atom": 0.043, "easy_axis": "[−0.47 0 1]", "hard_axis": "[0.45 0 1]", "direction_is_clear_of_the_k_point_error": false, "spin_magnetisation_T": 0.29, "orbital_moments_μB": {"spins along [−0.47 0 1]": {"Cr": -0.014, "Ti": 0.0, "Se1": 0.005, "Se2": 0.007}, "spins along b": {"Cr": -0.002, "Ti": 0.005, "Se1": 0.008, "Se2": 0.003}}}, "ground_state": {"method": "r²SCAN+rVV10", "program": "dft", "energy_above_hull_meV_per_atom": 44, "magnetic_order": "ferromagnetic"}, "notes_on_the_results": {"notes": ["Spin–orbit coupling is added to the collinear state by second variation. In r²SCAN the spin moments within atomic spheres are Cr 2.65, Ti 0.08, Se1 −0.14, Se2 −0.17, Se3 −0.08 μB.", "The easiest direction comes out as [−0.47 0 1]. Spins along b cost 0.043 meV per magnetic atom more, and along [0.45 0 1], the hardest, 0.217. The barrier between the first two is K = 0.071 MJ/m³, to within about 0.061 from the k-points and how they are summed. K is too near its error, so which direction is easier isn't settled.", "In meV per magnetic atom, the energy along b less that along [−0.47 0 1] is made of +0.096 from spin–orbit coupling in second variation with smearing, −0.019 from removing the smearing and −0.035 from the dipolar fields between the atoms (without a sample's shape). Half the change in each element's spin–orbit energy is Cr +0.107, Ti +0.004, Se −0.039. That splits what two elements cause together equally between them, and would add up to the first part if second order were exact.", "Orbital moments are means over a site's atoms, projected on orthogonalised (Löwdin) atomic orbitals, in second variation, and positive where parallel to the atom's spin.", "The anisotropy field 2|K|/M would be 0.61 T and the hardness 1.02, but no field, magnetic hardness or energy product is given as a value, since K's sign isn't settled.", "The dipolar part is summed over the spin density of the run without spin–orbit coupling. It leaves out each atom's field on itself, taking an atom to be all the points that lie nearest to it. With touching spheres as the atoms, it would be −0.034 meV per magnetic atom, in place of −0.035.", "In its projected form, r²SCAN sees the spin density only along the direction that is being tested, so a tilt of the spins away from that direction has no exchange field.", "The finest k-mesh has 6,075 points. The directions' energies are summed on it by tetrahedra, which have no smearing but converge more slowly with the k-mesh. The density, the spin and orbital moments and the elements' shares have a Gaussian smearing of 0.1 eV. The PAW data and the cutoff, of 528 eV, are the defaults of the DFT code."]}, "run_times": {"this_property": ["r²SCAN single point (9 atoms, 225 k-points, spin-polarised): 41 s on 8 vCPUs (Intel Xeon).", "NumPy and SciPy, dipolar sum over the spin density: 8 s on 8 vCPUs (Intel Xeon).", "r²SCAN single point with force-theorem magnetic anisotropy, continued from the converged state, 2 runs (9 atoms, 225 k-points, spin-polarised): 2.8 min (1,800-point k-mesh for the non-self-consistent bands) and 7.2 min (6,075-point k-mesh for the non-self-consistent bands) on 8 vCPUs (Intel Xeon).", "Together these used 87 vCPU-minutes."]}}